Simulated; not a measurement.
{"title": "Further dissociation, on bare β-Si₃N₄(0001): first Hf(NMe₂)₄ dissociates at its bond to NMe₂; and in this step the fragment gives NMe₂ to the face", "sort": "further dissociation", "process": "Steps of this sort occur in chemical vapour and atomic layer deposition. These molecules and this surface are one of many combinations that were calculated for comparison, and need not be a working process.", "equation": "Hf(NMe₂)₃* → Hf(NMe₂)₂* + NMe₂*", "notation": "A star marks what is bound to the surface. NMe₂ is dimethylamido.", "surface": "bare β-Si₃N₄(0001), carrying the product of Hf(NMe₂)₄ → Hf(NMe₂)₃* + NMe₂*. As first prepared, its Hf atom was bonded to one N of the face's own", "molecules": ["Hf(NMe₂)₄, tetrakis(dimethylamido)hafnium (TDMAH)"], "series": [{"series": "on several surfaces: first Hf(NMe₂)₄ dissociates at its bond to NMe₂; and in this step the fragment gives NMe₂ to the face", "what_changes": "the surface", "here": "bare β-Si₃N₄(0001)"}, {"series": "on bare β-Si₃N₄(0001): first M(NMe₂)₄ dissociates at its bond to NMe₂; and in this step the fragment gives NMe₂ to the face", "what_changes": "the central atom M", "here": "Hf"}, {"series": "on bare β-Si₃N₄(0001): first HfL₄ dissociates at its bond to L; and in this step the fragment gives L to the face", "what_changes": "the ligand L", "here": "NMe₂"}, {"series": "on bare β-Si₃N₄(0001): Hf(NMe₂)₄ loses one NMe₂ after another, the first as it arrives from the gas", "what_changes": "the number of ligands already lost", "here": 1}], "method": {"slab": "The slab was cut from the bulk crystal, with five atomic planes. Its lowest layers are held at the bulk's places, and their cut bonds are capped with H. Its top was annealed with the learned potential PET-MAD-S 1.6, and r²SCAN+rVV10 then chose among several forms. The cell has r²SCAN+rVV10's own lattice constants. This is the cleaved face, whose threefold Si and twofold N atoms have states in the gap. The crystal's own narrow channels run straight through the slab, to its held back. For this record DFT relaxed all but the 60 held atoms of the slab's 160 (HfSi₄₅C₈H₄₂N₆₄), in a periodic cell of 13.16 by 13.16 Å at 120° (1.50 nm²) that is 25 Å high.", "dft": "Plane-wave PAW DFT in our DFT code, with a cutoff of 510 eV (around which the plane waves fade out), the Γ point alone, Gaussian smearing of 0.01 eV and a dipole correction. Structures were converged on r²SCAN+rVV10's own forces, to 0.03 eV/Å unless a doubt says otherwise, by our optimiser, in which a learned potential only chooses the next point. Each energy is then a single point with a search for lower electronic states, magnetic ones included. The values in HSE06-D3(BJ), rev-vdW-DF2, RPBE and ωB97M-V are such single points on r²SCAN+rVV10's structures, and not those methods' own minima or saddles. RPBE has no dispersion term, so can put a state that dispersion binds, as it does a large adsorbed molecule, far too high.", "search": "Paths were searched with the potential PET-MAD (PET-MAD-S 1.6, learned from r²SCAN without spin), with D3(BJ) added. From 18 choices of reacting atoms it relaxed 223 poses with the bonds half made, tried to climb from 35 of them to saddles, and drove the bonds from 52 other starts, and found 10 paths, repeats included. The choices were of these sorts: towards a Si atom bonded to three N, with the Hf brought to an N atom bonded to three Si; towards a Si atom bonded to three N, with the Hf brought to an N atom bonded to two Si; towards a Si atom bonded to four N, with the Hf brought to an N atom bonded to three Si; towards a Si atom bonded to four N, with the Hf brought to an N atom bonded to two Si. A second learned potential made 121 further searches for saddles. 2 of the lowest paths were then tried in DFT. The record gives one that runs downhill from the gas if there is one, and otherwise the lowest, preferring those without side reactions. Each saddle has a negative curvature in DFT, and was followed down on both sides. A lower path, or another reaction altogether, may exist.", "zero_point_terms": "They are harmonic, from the vibrations of 17 atoms at and around the reacting bonds, with all the others held. Each is for r²SCAN+rVV10's own states, and needn't suit a method whose value is between others. ", "warnings": "The optimiser's points go through the program's interface for dynamics, which can warn of a trajectory's energy whenever the search jumps to an unrelated structure. A real change of electronic state at a given structure shows against its single point, and is then listed as a doubt."}, "known_errors": ["This sort of step hasn't been checked against measurements. Where 17 of our saddles' energies from the gas were set against experiments, mostly for small molecules on silicon and metals, r²SCAN+rVV10 was off by 0.38 eV on average (70% of their mean size), and too low in 16. On the same structures the error was 0.30 eV (55%) in rev-vdW-DF2, 0.28 eV (51%) in RPBE.", "In 97 random steps of this kind, searched with one potential, a second search with twice the tries found a path more than 0.1 eV lower, or one with no barrier, in 16, where barriers averaged 0.9 eV. Three slower ones hadn't ended, and neither search can find a mechanism that wasn't among its routes.", "On our structures, mostly of non-metals, VASP's single points repeated 133 of r²SCAN+rVV10's barriers to 0.008 eV on average (1% of their mean size), and 159 reaction energies to 0.012 eV (1%). A finer k-mesh moved such values by under 0.01 eV on average (under 1%), and by 0.17 eV at most.", "Energies are electronic ones, extrapolated to no smearing, with no zero-point, thermal or entropy terms and no spin–orbit coupling. They hold for this slab and coverage, and the slab's size wasn't varied for this case."], "doubts": ["Some of these results are doubtful; see the notes after them."], "reacting_bonds": {"site_and_mechanism": "towards a Si atom bonded to three N, with the Hf brought to an N atom bonded to three Si", "bonds_to_form": ["N153–Si90", "Hf124–N95"], "bonds_to_break": ["Hf124–N153"]}, "outcome": "One saddle was found on the path.", "values": [{"quantity": "barrier, with further reactions", "definition": "The energy of the saddle less that of the surface before the step. It isn't that of the equation as written, since other bonds have changed too (in the saddle, Si89–N101 parted).", "eV": {"r²SCAN+rVV10": 3.95, "HSE06-D3(BJ)": 3.85, "rev-vdW-DF2": 3.59, "RPBE": 2.7, "ωB97M-V": 4.12}, "agreement": "The slab's 4 methods with dispersion span 0.53 eV, or 13% of r²SCAN+rVV10's value.", "zero_point_term_to_add_eV": {"r²SCAN+rVV10": -0.02}}, {"quantity": "reverse barrier, with further reactions", "definition": "The energy of the saddle less that of the path's end. It isn't that of the equation as written, since other bonds have changed too (in the saddle, Si89–N101 parted; in the path's end, Si89–N101 and Si93–N153 parted).", "eV": {"r²SCAN+rVV10": 2.48, "HSE06-D3(BJ)": 2.54, "rev-vdW-DF2": 2.24, "RPBE": 2.13, "ωB97M-V": 2.66}, "agreement": "The slab's 4 methods with dispersion span 0.42 eV, or 17% of r²SCAN+rVV10's value.", "zero_point_term_to_add_eV": {"r²SCAN+rVV10": -0.03}}, {"quantity": "reaction energy, with further reactions", "definition": "The energy of the path's end less that of the surface before the step. It's negative where the step releases energy. The product is the minimum in which this path ends, and may not be the lowest. It isn't that of the equation as written, since other bonds have changed too (in the path's end, Si89–N101 and Si93–N153 parted).", "eV": {"r²SCAN+rVV10": 1.47, "HSE06-D3(BJ)": 1.31, "rev-vdW-DF2": 1.34, "RPBE": 0.57, "ωB97M-V": 1.46}, "agreement": "The slab's 4 methods with dispersion agree on the sign, and span 0.16 eV, or 11% of r²SCAN+rVV10's value. RPBE, without dispersion, has the same sign as r²SCAN+rVV10.", "zero_point_term_to_add_eV": {"r²SCAN+rVV10": 0.0}}], "notes": ["No rate is given, since the barrier or the vibrations that were calculated don't support one."], "states": {"about": "All of these are r²SCAN+rVV10's, unless a key names another method. An atom's number is its place in the cell, and a bonded neighbour is any atom within about 1.3 times the sum of the covalent radii, which at a saddle can be a mere contact. Energies count from the surface before the step, with any arriving gas far away. An imaginary wavenumber is from DFT's curvature along a direction that the optimiser's model gave, so its size is a lower limit. Bader's charges are left out where their basins were doubtful, and on a slab with covalent bonds between like atoms, where their signs can mislead. Löwdin's are on another scale, and are too positive by the electrons that their orbitals miss, as their mean shows. A slab's gap and edges are those of the whole thin slab at its k-points, surface states and underside included, so they aren't the material's own. The dipole is the whole cell's, and is positive where its positive end is on top.", "in_order": [{"state": "the surface before the step", "is": "a minimum", "energy_eV": 0.0, "lengths_Å": {"N153–Si90": 4.48, "Hf124–N95": 3.19, "Hf124–N153": 2.31}, "bonded_neighbours_Å": {"Si90": "N102 1.61, N84 1.69, N96 1.73", "N95": "Si89 1.71, Si86 1.73, Si92 1.75", "Hf124": "N101 1.78, N135 2.24, N144 2.27, N153 2.31, C145 2.45, C152 2.59", "N153": "C152 1.48, C154 1.48, Si93 1.92, Hf124 2.31"}, "loewdin_charges_e": {"Si90": 1.49, "N95": -1.03, "Hf124": 1.17, "N153": -0.41, "mean of all atoms": 0.05}, "gap_eV": {"r²SCAN+rVV10": 2.2, "HSE06-D3(BJ)": 2.99}, "band_edges_from_the_vacuum_eV": {"r²SCAN+rVV10": {"highest_filled": -3.78, "lowest_empty": -1.58}, "HSE06-D3(BJ)": {"highest_filled": -4.3, "lowest_empty": -1.31}}, "dipole_e_Å": 0.81}, {"state": "the path's start", "is": "a minimum", "energy_eV": 0.0, "lengths_Å": {"N153–Si90": 4.48, "Hf124–N95": 3.19, "Hf124–N153": 2.31}}, {"state": "the saddle", "is": "a saddle", "energy_eV": 3.95, "lengths_Å": {"N153–Si90": 2.58, "Hf124–N95": 2.2, "Hf124–N153": 5.79}, "angles_deg": {"Hf124–N153–Si90": 126, "N153–Hf124–N95": 145}, "imaginary_wavenumber_per_cm": 141, "bonded_neighbours_Å": {"Si90": "N102 1.63, N96 1.71, N84 1.73", "N95": "Si89 1.73, Si86 1.84, Si92 1.85, Hf124 2.20", "Hf124": "N101 1.87, N135 2.01, N95 2.20, N144 2.26, H150 2.31, C145 2.48, Si86 2.92", "N153": "C152 1.46, C154 1.46, Si93 1.95"}, "loewdin_charges_e": {"Si90": 1.44, "N95": -0.94, "Hf124": 1.18, "N153": -0.36, "mean of all atoms": 0.06}, "gap_eV": {"r²SCAN+rVV10": 2.25, "HSE06-D3(BJ)": 3.13}, "dipole_e_Å": 0.15, "other_bonds_since_the_reactants": "N53–Si89 formed, and Si89–N135 and Hf124–C152 parted"}, {"state": "the path's end", "is": "a minimum", "energy_eV": 1.47, "lengths_Å": {"N153–Si90": 1.73, "Hf124–N95": 2.2, "Hf124–N153": 6.21}, "bonded_neighbours_Å": {"Si90": "N102 1.64, N153 1.73, N84 1.79, N96 1.87", "N95": "Si89 1.71, Si86 1.83, Si92 1.88, Hf124 2.20", "Hf124": "N101 1.87, N135 2.01, N95 2.20, N144 2.25, H150 2.27, C145 2.51, Si86 2.92", "N153": "C152 1.45, C154 1.46, Si90 1.73"}, "loewdin_charges_e": {"Si90": 1.49, "N95": -0.94, "Hf124": 1.2, "N153": -0.47, "mean of all atoms": 0.06}, "gap_eV": {"r²SCAN+rVV10": 2.07, "HSE06-D3(BJ)": 3.0}, "dipole_e_Å": -0.11, "other_bonds_since_the_reactants": "N53–Si89 formed, and Si89–N135, Si93–N153 and Hf124–C152 parted"}]}, "structures": {"about": "Positions in Å of the reacting groups and the atoms that hold them, with the vacuum along +z. The slab is periodic in its plane, so two bonded atoms may be printed a cell apart. The minima and saddles are r²SCAN+rVV10's.", "the path's start": "N84 -2.27 8.64 11.54; Si86 1.49 9.81 12.99; Si89 -9.77 12.45 12.99; Si90 -2.77 7.61 12.78; Si92 -12.18 12.85 13.05; Si93 -5.44 9.14 13.05; N95 -11.14 11.45 13.16; N96 -4.43 7.63 13.27; N101 -8.56 10.14 12.84; N102 -1.99 6.23 13.04; Hf124 -8.64 10.12 14.62; N135 -9.07 12.31 14.76; N144 -10.72 9.20 14.60; C145 -9.89 8.03 14.91; H150 -9.35 8.23 15.88; C152 -6.17 10.54 15.29; N153 -6.50 9.25 14.64; C154 -6.30 8.14 15.60", "the saddle": "N84 -2.31 8.63 11.55; Si86 1.24 9.64 13.04; Si89 -10.17 12.15 12.16; Si90 -2.74 7.62 12.88; Si92 -12.23 12.81 13.14; Si93 -5.06 9.09 13.10; N95 -11.17 11.30 13.28; N96 -4.44 7.45 12.86; N101 -8.54 10.04 13.07; N102 -1.88 6.25 13.07; Hf124 -9.58 10.48 14.56; N135 -8.74 11.79 15.84; N144 -11.30 9.02 14.65; C145 -10.20 8.12 15.04; H150 -9.63 8.59 15.89; C152 -3.50 10.03 15.44; N153 -4.02 8.86 14.74; C154 -4.33 7.83 15.73", "the path's end": "N84 -2.22 8.60 11.63; Si86 1.32 9.69 13.03; Si89 -10.17 12.22 12.14; Si90 -2.53 7.68 13.13; Si92 -12.23 12.80 13.15; Si93 -5.21 9.03 12.78; N95 -11.07 11.33 13.29; N96 -4.40 7.59 13.22; N101 -8.42 9.99 13.08; N102 -1.97 6.15 13.01; Hf124 -9.47 10.50 14.54; N135 -8.64 11.82 15.82; N144 -11.20 9.06 14.63; C145 -10.14 8.13 15.01; H150 -9.50 8.61 15.81; C152 -2.60 9.57 15.22; N153 -2.13 8.31 14.69; C154 -2.16 7.30 15.74"}, "notes_on_the_results": {"doubts": ["The search met a form of the surface 0.55 eV below the one that it began from, and energies count from the lower. A state that doesn't share that form may be too high by about as much.", "By the saddle, Si89–N101 parted too. The equation doesn't show that, and the energies include it.", "By the path's end, Si89–N135 and Si93–N153 parted too. The equation doesn't show that, and the energies include it.", "Another proposed path, which might be lower, came to nothing in DFT. The path has a hump, at which no saddle was found."]}, "run_times": ["search for the lowest product with the learned potential PET-MAD and D3(BJ), 2 runs (160 atoms): 1,319 to 1,352 s each on 16 vCPUs (AMD EPYC).", "first guesses at the step's saddles with the learned potential PET-MAD and D3(BJ), 2 runs (160 atoms): 761 to 1,061 s each on 16 vCPUs (AMD EPYC).", "relaxations with a learned potential, and not DFT, 2 runs (160 atoms): 38 to 49 s each on one shared H100.", "checks of the proposed structures with the learned potential PET-MAD and D3(BJ), 2 runs (160 atoms): 36 to 62 s each on 8 vCPUs (AMD EPYC).", "r²SCAN+rVV10 relaxation in our DFT code, with the learned potential PET-MAD choosing the steps, 7 runs (123 to 160 atoms): 54 to 435 s each on 16 vCPUs (AMD EPYC, Intel Xeon).", "r²SCAN+rVV10 single point in our DFT code, with a search for lower electronic states, 10 runs (123 to 160 atoms): 85 to 186 s each on 16 vCPUs (AMD EPYC, Intel Xeon).", "r²SCAN+rVV10 relaxation of a molecule in our DFT code, with the learned potential PET-MAD choosing the steps (37 atoms): 147 s on 16 vCPUs (AMD EPYC).", "r²SCAN+rVV10 single point of a molecule in our DFT code, with a search for lower electronic states (37 atoms): 45 s on 16 vCPUs (AMD EPYC).", "search for the step's paths with the learned potential PET-MAD and D3(BJ) (160 atoms): 13,623 s on 16 vCPUs (AMD EPYC).", "searches for saddles and their ends with a learned potential, and not DFT, 2 runs (160 atoms): 76 to 459 s each on one shared H100.", "r²SCAN+rVV10 search for saddles and their ends in our DFT code, with the learned potential PET-MAD choosing the steps (160 atoms): 3,937 s on 16 vCPUs (Intel Xeon).", "rev-vdW-DF2 single point in our DFT code, with a search for lower electronic states (160 atoms): 201 s on 16 vCPUs (Intel Xeon).", "RPBE single point in our DFT code, with a search for lower electronic states (160 atoms): 51 s on 16 vCPUs (Intel Xeon).", "HSE06-D3(BJ) single point in our DFT code, with a search for lower electronic states (160 atoms): 16 s on one H100.", "ωB97M-V single point in our DFT code, with a search for lower electronic states (160 atoms): 27 s on one H100.", "rev-vdW-DF2 single points on 2 structures in our DFT code, with a search for lower electronic states (160 atoms): 87 s on 16 vCPUs (AMD EPYC).", "RPBE single points on 2 structures in our DFT code, with a search for lower electronic states (160 atoms): 97 s on 16 vCPUs (AMD EPYC).", "HSE06-D3(BJ) single points on 2 structures in our DFT code, with a search for lower electronic states (160 atoms): 47 s on one H100.", "ωB97M-V single points on 2 structures in our DFT code, with a search for lower electronic states (160 atoms): 57 s on one H100.", "r²SCAN+rVV10 force constants by finite differences in our DFT code, 3 runs (160 atoms): 811 to 2,391 s each on 16 vCPUs (AMD EPYC, Intel Xeon)."]}